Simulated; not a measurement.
{"formula": "SrAg2InF8", "space_group": "P-1", "property": "refractive index and optical absorption", "method": {"name": "r²SCAN by independent particles, moved to HSE06's gap, without excitons, local fields, phonons or spin–orbit coupling", "program": "dft", "known_error": "We have no test on magnets, and in our tests on 54 other crystals with direct gaps over 1.2 eV, it missed the refractive index measured below the gap by 3% on average."}, "notes": ["Spin–orbit coupling, which is left out, may change the gap and this spectrum.", "The onsets share the error of HSE06's gap. We have no test on such magnets, and in our tests on 44 magnetic insulators of 3d metals HSE06 missed the measured gap by 0.7 eV on average.", "Coordinates of k are in the reciprocal axes of the conventional cell.", "The remaining notes are on the crystal's structure and ground state.", "r²SCAN can choose the wrong magnetic order, or give one to a crystal that really has none."], "caution": "Some of these results are doubtful; see the notes after them.", "values": {"refractive_index_at_long_wavelengths": 2.69, "electronic_permittivity": 9.05, "refractive_index_at_589_nm": 1.48, "refractive_index_at_589_nm_by_polarisation": {"at 6° from c": 1.14, "perpendicular to the bc plane": 1.6, "nearly perpendicular to the ac plane": 1.7}, "birefringence_at_long_wavelengths": 2.882, "birefringence_at_589_nm": 0.563, "abbe_number": null, "onset_of_direct_absorption_at_1_per_μm_eV": 0.51, "onset_above_band_gap_eV": 0.1, "onset_of_direct_absorption_at_10_per_μm_eV": 0.52, "direct_absorption_at_589_nm_per_μm": 0.98, "efficiency_of_an_ideal_solar_cell_0.5_μm_thick_by_direct_absorption_percent": 7.5}, "structure": {"cell": {"a": 4.141, "b": 5.489, "c": 7.517, "alpha": 92.87, "beta": 89.76, "gamma": 93.33}, "sites": [["Ag", "2i", 0.488, 0.4968, 0.745], ["Sr", "1a", 0, 0, 0], ["In", "1b", 0, 0, 0.5], ["F", "2i", 0.05, 0.768, 0.2709], ["F", "2i", 0.0448, 0.7641, 0.7097], ["F", "2i", 0.4474, 0.2256, 0.5114], ["F", "2i", 0.5019, 0.2602, 0.0127]], "relaxed_in": "r²SCAN", "starting_structure": "a calculated one from the Alexandria database"}, "ground_state": {"method": "r²SCAN", "program": "dft", "energy_above_hull_meV_per_atom": 52, "magnetic_order": "ferromagnetic", "kind_of_order_is_decided_in_this_method": false}, "notes_on_the_results": {"notes": ["Every transition is moved up by 0.34 eV, which makes the least direct gap 0.51 eV, as in HSE06. The band gap in HSE06 is 0.41 eV, and without phonons nothing is absorbed between the two.", "The transition across r²SCAN's least direct gap, at a point near k = (0.25, −0.32, 0.42), is weak: its Kane energy 2|p|²/m is 0.07 eV, as a mean over polarisations. No transition at that point up to 3.0 eV higher has a mean Kane energy of 1 eV. But absorption is strong just above that gap, so the transition across the least direct gap doesn't describe the edge.", "The polarisations' onsets lie close together: their spread, from where one reaches 1 per μm to where all do, is 0.03 eV.", "Up to 8 eV, the mean ε₂, smoothed, has peaks of 18 at 0.6 eV, 1.1 at 1.3 eV, 1.0 at 3.2 eV and 0.70 at 4.3 eV.", "Light of 589 nm lies above the direct gap, so the index there is the real part of a complex one, which we haven't tested and which can change fast with the wavelength. The mean index rises by 0.2384 from 656 to 486 nm, for an Abbe number of 2.0, which doesn't count, since the crystal absorbs at or near those wavelengths.", "The mean indices, the absorption, its onsets and the efficiency are from n and k averaged over the three principal polarisations, whose permittivities are the eigenvalues of the complex tensor. The electronic permittivity is the mean of those eigenvalues in the static limit, and so needn't be the mean index squared. At 589 nm the three polarisations have indices of 1.14, 1.60 and 1.70, and coefficients 4πk/λ of 0.78, 0.42 and 1.7 per μm. Where the polarisations differ much, a real film or powder can be far from their mean, depending on its grains' size and orientation.", "Sunlight (AM1.5G) offers 66.9 mA/cm² above the band gap of 0.41 eV, of which a film 500 nm thick on a mirror, with no reflection at its front, absorbs 51.8 by direct transitions. With only the radiative loss of a perfect absorber with that gap, a film's efficiency would be 7.5%. That is as uncertain as the absorption near the edge.", "At photon energies where a polarisation has a negative ε₁ and an ε₂ under 0.05, it reflects light and hardly absorbs it, so its k counts as zero in the absorption, the onsets and the efficiency. That holds for a uniform film, and for these smeared lines, which have no far tails. Lines with tails could absorb much of that light, and so could a film of very fine grains, unless all three ε₁ are negative. Counting that k would raise the efficiency from 7.5 to 8.0%.", "The shift exceeds the gap that it corrects, so the strength of the absorption near the edge is uncertain. Where that absorption is strong, the index is uncertain too, even at long wavelengths. In a magnet one shift for all transitions is crude, and those within an ion's own shell, which colour many such crystals, are missing.", "The remaining notes are on the crystal's structure and ground state.", "The magnetic order is undecided, since the lowest states are too close to rank with confidence.", "Without a U, the gap in r²SCAN of a compound with moments on an open d shell can be several times too narrow."]}, "run_times": {"this_property": ["HSE06 single point with band energies, 2 runs (12 atoms, 40 k-points, bands at 7 k-points, spin-polarised): 57 to 62 s each on 16 vCPUs (AMD EPYC).", "PBEsol+U single point, 2 runs (12 atoms, 18 k-points, spin-polarised): 7 s each on 4 vCPUs (AMD EPYC).", "PBEsol+U search for the lowest filling of the orbitals (12 atoms, 18 k-points, spin-polarised, light settings): 7 s on 4 vCPUs (AMD EPYC).", "HSE06 single point with band energies (12 atoms, 40 k-points, bands at 7 k-points, spin-polarised): 2.6 min on 16 vCPUs (AMD EPYC).", "r²SCAN single point with independent-particle optics, 2 runs (12 atoms, 576 k-points, spin-polarised): 2.1 min (1 k-point for the optics, 20 empty bands) and 19 min (42 empty bands) on 16 vCPUs (AMD EPYC).", "Together these used 6.9 vCPU-hours."]}}